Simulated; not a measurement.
{"formula": "I", "space_group": "Cmce", "property": "relaxed structure and ground state", "method": {"name": "vdW-DF3-opt2", "program": "VASP 6.6.1", "in_general": "The crystal is relaxed with density functional theory in VASP, a plane-wave PAW code, using vdW-DF3-opt2, a nonlocal van der Waals functional, with spin. DFT starts from a learned potential's guess (PET-MAD or PET-OMat) where that lies near the starting structure, and from the starting structure too where the guess goes far. A few collinear magnetic orders are tried wherever a moment survives, and the relaxation keeps the starting symmetry unless such an order lowers it. All this is at 0 K, for perfectly ordered crystals, without zero-point energy, spin–orbit coupling or a Hubbard U. VASP gives the energies, forces and stresses, and our own optimiser moves the atoms and the cell, with the stress corrected for the finite cutoff.", "caveats": ["Spin–orbit coupling, which is left out, may narrow this gap. In our tests on 207 iodides, pooled over methods from PBE and r²SCAN to hybrids and G₀W₀, it took 0.2 eV off the gap in the median, and up to 0.5."]}, "values": {"volume_Å3_per_atom": 39.44, "density_g_per_cm3": 5.34, "formation_energy_eV_per_atom": 0.0, "band_gap_eV": 0.76, "least_direct_gap_eV": 1.1, "magnetic_order": "none"}, "structure": {"cell": {"a": 7.259, "b": 4.497, "c": 9.665}, "sites": [["I", "8f", 0, 0.1733, 0.1224]], "relaxed_in": "vdW-DF3-opt2", "starting_structure": "a measured one from the Crystallography Open Database", "before_relaxation": {"space_group": "Cmce", "cell": {"a": 7.255, "b": 4.795, "c": 9.78}, "sites": [["I", "8f", 0, 0.15, 0.117]]}}, "measured": ["Measured at an unlisted temperature: a = 7.255 Å, b = 4.795 Å and c = 9.780 Å (Harris et al., Journal of the American Chemical Society, 1928; COD 1010091). Cells that old were often given in kX units, and so may be 0.2% too short. The relaxed volume is 7.3% smaller. In the measured cell, the relaxed fractional coordinates put every atom within 0.13 Å of its measured place."], "notes_on_the_results": {"notes": ["Relaxed I: space group Cmce, 4 atoms in the primitive cell, 39.44 Å³ per atom, 5.34 g/cm³", "Neighbours: I has 3 I (1 at 2.83 and 2 at 3.34 Å).", "The strongest bonds, judged by their lengths, form separate I₂ groups, and the shortest contact between those is I–I at 3.34 Å.", "Formation energy: 0.000 eV per atom, from solid I₂ (space group Cmce).", "Magnetism: no moments survive from a start with parallel spins.", "Band gap (vdW-DF3-opt2): 0.76 eV, indirect, from the zone-boundary point k = (0.5, 0.5, 0.5) to a point near k = (1, 0.13, 0). The least direct gap is 1.10 eV, at a point near k = (0, 0.1, 0). Spin–orbit coupling, which is left out, may narrow this gap. In our tests on 207 iodides, pooled over methods from PBE and r²SCAN to hybrids and G₀W₀, it took 0.2 eV off the gap in the median, and up to 0.5. Here k is in the reciprocal axes of the conventional cell."]}, "run_times": {"this_calculation": ["VASP, vdW-DF3-opt2 single point (4 atoms, 32 k-points, spin-polarised, light settings): 22 s on 16 vCPUs (AMD EPYC).", "The learned potential PET-OMat, finite-difference Hessian to precondition DFT's relaxation, 3 runs (4 atoms): 8 to 9 s each on 4 vCPUs (AMD EPYC), summing to 25 s.", "VASP, vdW-DF3-opt2 relaxation, 3 runs (4 atoms): from 82 s (64 k-points, 6 steps) to 98 s (32 k-points, 5 steps) on 16 vCPUs, summing to 4.5 min.", "VASP, vdW-DF3-opt2 single point with band energies (4 atoms, 147 k-points, bands at 232 k-points): 66 s on 16 vCPUs (AMD EPYC).", "Together these used 97 vCPU-minutes."]}}